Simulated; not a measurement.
{"formula": "NaFe2(HPO4)(PO4)", "space_group": "P-1", "property": "relaxed structure and formation energy", "method": {"name": "r²SCAN+U (U = 2.5 eV on Fe)", "program": "dft", "known_error": "On oxides and halides with a U in our tests, it missed measured formation enthalpies by 0.03 eV per atom and volumes by 1% on average. Its competing phases and elements may have used any of our builds. Put on one zero, their energies agreed within 0.13 meV per atom in nine of ten, but about one magnetic run in fifty ended in another state."}, "notes": ["The hull is built from a list of measured and predicted phases of these elements, in the same method. Most of those were relaxed by a learned potential and then loosely by DFT, which in a few left the potential's cell as it was.", "The energies of the metals with a U, and of O₂, F₂ and Cl₂, each have a shift that is fitted to measured formation enthalpies.", "A label such as Fe1 counts that element's sites, in the structure's order.", "The formation energy is relative to bcc Na, Fe's fitted energy, H₂ molecules, black P (measured enthalpies usually start from red P or else from white P, which lies higher) and O₂'s fitted energy.", "Our list of phases has no other structure of this formula, so none was compared.", "In our tests on oxides, the gap in r²SCAN with a U missed measured ones by 0.5 eV on average, and was about as often too wide as too narrow.", "r²SCAN+U can choose the wrong magnetic order, or give one to a crystal that really has none."], "caution": "Some of these results are doubtful; see the notes after them.", "structure": {"cell": {"a": 5.192, "b": 8.501, "c": 8.866, "alpha": 94.53, "beta": 100.69, "gamma": 105.28}, "sites": [["Na", "2i", 0.0745, 0.313, 0.3133], ["Fe", "2i", 0.1839, 0.8804, 0.0931], ["Fe", "2i", 0.2779, 0.396, 0.7271], ["H", "2i", 0.4256, 0.9383, 0.624], ["P", "2i", 0.3517, 0.7473, 0.4263], ["P", "2i", 0.3781, 0.2571, 0.063], ["O", "2i", 0.1001, 0.6005, 0.365], ["O", "2i", 0.2069, 0.2587, 0.899], ["O", "2i", 0.1895, 0.1185, 0.1289], ["O", "2i", 0.3034, 0.8238, 0.584], ["O", "2i", 0.348, 0.7736, 0.9469], ["O", "2i", 0.38, 0.8792, 0.3171], ["O", "2i", 0.3893, 0.3085, 0.5396], ["O", "2i", 0.4167, 0.4178, 0.166]], "relaxed_in": "r²SCAN+U (U = 2.5 eV on Fe)", "before_relaxation": {"source": "a calculated one from the Materials Project", "space_group": "P-1", "cell": {"a": 5.255, "b": 8.915, "c": 9.029, "alpha": 94.88, "beta": 100.37, "gamma": 104.85}, "sites": [["Na", "2i", 0.1117, 0.3291, 0.3217], ["Fe", "2i", 0.1874, 0.8846, 0.1128], ["Fe", "2i", 0.282, 0.3927, 0.7462], ["H", "2i", 0.4518, 0.8492, 0.6558], ["P", "2i", 0.3311, 0.7296, 0.4201], ["P", "2i", 0.4047, 0.2508, 0.0653], ["O", "2i", 0.0833, 0.5895, 0.3528], ["O", "2i", 0.2139, 0.2438, 0.907], ["O", "2i", 0.2503, 0.1201, 0.1476], ["O", "2i", 0.2893, 0.7779, 0.5888], ["O", "2i", 0.3236, 0.7733, 0.9562], ["O", "2i", 0.3403, 0.8682, 0.3309], ["O", "2i", 0.4062, 0.3205, 0.5589], ["O", "2i", 0.44, 0.4085, 0.1618]]}}, "values": {"formation_energy_eV_per_atom": -2.131, "energy_above_hull_meV_per_atom": 22, "band_gap_eV": 3.02, "gap_is_direct": false, "least_direct_gap_eV": 3.14, "density_g_per_cm3": 2.94, "volume_Å3_per_atom": 13.13, "magnetic_order": "ferrimagnetic", "kind_of_order_is_decided_in_this_method": true, "net_moment_μB_per_formula_unit": 0.0, "dimensions_of_bonding": 3, "is_polar": false, "nearest_neighbours_Å": {"H–O": 1.01, "P–O": 1.53, "Fe–O": 1.95, "Na–O": 2.35}, "neighbours": {"Na": "6 O at 2.35 to 2.77 Å [1 more O at 3.24 Å]", "Fe1": "5 O (4 at 1.96 to 2.08 and 1 at 2.50 Å) [distorted FeO₅ trigonal bipyramid]", "Fe2": "4 O at 1.95 to 2.02 Å [FeO₄ tetrahedron, angles 101 to 127°]", "H": "1 O at 1.01 Å, facing 1 O at 1.60 Å (O–H···O 178°)", "P1 and P2": "4 O at 1.53 to 1.58 Å", "O1, O7 and O8": "1 P at 1.53 Å, 1 Fe at 1.95 to 2.01 Å (P–O–Fe 115 to 137°) and 1 Na at 2.35 to 2.42 Å", "O2": "1 P at 1.56 Å and 2 Fe at 2.02 and 2.08 Å", "O3": "1 P at 1.55 Å, 2 Fe at 2.02 and 2.50 Å and 1 Na at 2.49 Å", "O4": "1 H at 1.01 Å, 1 P at 1.58 Å and 1 Na at 2.38 Å", "O5": "1 P at 1.53 Å, 1 Fe at 1.96 Å (P–O–Fe 139°) and 1 Na at 2.77 Å", "O6": "1 P at 1.53 Å and 1 Fe at 2.06 Å (P–O–Fe 132°)"}, "shortest_distances_of_other_pairs_Å": {"Na–P": 3.03, "Na–Fe": 3.45, "Fe–Fe": 3.45}, "lowest_mixture_of_other_formulas": [{"formula": "NaFePO4", "space_group": "Pnma", "share_of_atoms": 0.5, "formation_energy_eV_per_atom": -2.311, "structure_is_from": "the Materials Project"}, {"formula": "Fe2P2O7·2H2O", "space_group": "P2_1/c", "share_of_atoms": 0.304, "formation_energy_eV_per_atom": -1.842, "structure_is_from": "the Materials Project"}, {"formula": "Fe2P2O7", "space_group": "P2_1/c", "share_of_atoms": 0.196, "formation_energy_eV_per_atom": -2.231, "structure_is_from": "the Materials Project"}], "energy_above_that_mixture_meV_per_atom": 22}, "measured": ["Measured: volume 12.91 Å³/atom (293 K, diffraction)."], "notes_on_the_results": {"notes": ["DFT reaches this structure both by itself and after a learned potential has taken the relaxation's first steps. No distortion of lower symmetry was looked for, except any that an order of spins or orbitals brings, so the crystal may be unstable against one.", "Through its 6 O, Na shares edges with 1 Fe and 1 P, and corners with 4 Fe and 4 P. Through its 5 O, Fe1 shares edges with 1 Na, 1 Fe and 1 P, and corners with 1 Na, 1 Fe (Fe–O–Fe 122°) and 3 P. Through its 4 O, Fe2 shares corners with 3 Na, 1 Fe (Fe–O–Fe 122°) and 4 P. Through its 4 O, P1 shares corners with 3 Na and 3 Fe. Through its 4 O, P2 shares edges with 1 Na and 1 Fe, and corners with 1 Na and 4 Fe.", "Its opposed Fe moments are equal, as in an antiferromagnet, and it counts as ferrimagnetic only because no symmetry relates their sites.", "Occupations of the d shells' natural orbitals, out of 1 for each spin, with U = 2.5 eV on Fe: Fe1, majority 1.00 × 3, 0.99 × 2 and minority 0.99, 0.09, 0.07, 0.06, 0.04; Fe2, majority 1.00 × 2, 0.99 × 3 and minority 0.98, 0.10, 0.06, 0.05, 0.04.", "The electrons with a U may settle in several states, and this is the lowest that a search found in this cell.", "The band gap runs from the top of the valence bands at the zone-boundary point k = (0, 0.5, −0.5) in the spin of the positive moments to the bottom of the conduction bands at Γ in the other. The least direct gap within one spin lies at Γ. Here k is in the reciprocal axes of the conventional cell."]}, "run_times": {"relaxation_and_ground_state": ["The learned potential PET-OMat, first guess at the structure, which DFT may not use (28 atoms): 17 s on 4 vCPUs (AMD EPYC).", "r²SCAN+U single point, 50 runs (spin-polarised): from 9 s (28 atoms, 30 k-points, light settings) to 73 s (56 atoms, 60 k-points) on 16 vCPUs (AMD EPYC), summing to 17 min.", "r²SCAN+U single point (28 atoms, 24 k-points, light settings): 20 s on 4 vCPUs (AMD EPYC).", "r²SCAN+U search for the lowest filling of the orbitals, 3 runs (28 atoms, spin-polarised, light settings): from 42 s (12 k-points) to 6.9 min (8 k-points) on 4 vCPUs (AMD EPYC), summing to 11 min.", "r²SCAN+U relaxation, 2 runs (28 atoms, spin-polarised): 45 s (16 k-points, 12 steps) and 47 s (24 k-points, 9 steps) on 16 vCPUs (AMD EPYC).", "r²SCAN+U single point with band energies, 2 runs (28 atoms, 120 k-points, spin-polarised): 40 s (bands at 22 k-points) and 50 s (bands at 113 k-points) on 16 vCPUs (AMD EPYC).", "Together these used 6.1 vCPU-hours."]}}